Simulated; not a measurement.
{"formula": "Ca4Ga2Al", "space_group": "R-3m", "property": "Bader charges", "method": {"name": "r²SCAN, with Bader's analysis of the density", "program": "our DFT code", "known_error": "In our tests on over 100 crystals, our DFT code's and VASP's mean charges of an element differed by 0.01 e in the median, and by about 0.3 e at most, in perchlorates, where our DFT code's match a calculation with all the electrons."}, "notes": ["A Bader charge is not an oxidation state: in a salt it's usually smaller, and in an alloy it also counts how the atoms share the space.", "Our own script averages the atoms' charges, and gives any maximum of the density on a bond between two like atoms of a non-metal or metalloid to those atoms.", "Electrons between the atoms, as in an electride, count as an atom's unless the density has a maximum there."], "values": {"mean_charges_e": {"Ca": 1.27, "Ga": -2.05, "Al": -0.96}, "mean_basin_volumes_Å3": {"Ca": 16.9, "Ga": 47.3, "Al": 32.3}}, "structure": {"cell": {"a": 5.156, "c": 25.335}, "sites": [["Ca", "6c", 0, 0, 0.1264], ["Ca", "6c", 0, 0, 0.3775], ["Ga", "6c", 0, 0, 0.2538], ["Al", "3a", 0, 0, 0]], "relaxed_in": "r²SCAN", "starting_structure": "a calculated one from the Alexandria database"}, "ground_state": {"method": "r²SCAN", "program": "our DFT code", "energy_above_hull_meV_per_atom": 88, "magnetic_order": "none"}, "run_times": {"this_property": ["Our DFT code, r²SCAN single point with Bader charges (7 atoms, 500 k-points): 15 s on 4 vCPUs (Intel Xeon)."]}}